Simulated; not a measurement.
{"step": "CCHCHCC* → CHCC* + CHC*", "face": "Ru(10-15)", "about": "Part of a network of reactions for the thermal atomic layer deposition of Ru on itself. The slab was cut from the crystal at rev-vdW-DF2's lattice (a = 2.711, c = 4.276 Å), and is 7.2 Å thick, with its lowest 50% of atoms held. It has narrow (0001) terraces, between steps of both close-packed sorts. In rev-vdW-DF2's tests of this slab with Cl, CO and an adatom, a finer k-mesh than the energies' moved an energy of adsorption by up to 0.01 eV (0.6%), a wider cell (where the site was the same) by 0.01 eV (0.6%), and more held layers by 0.13 eV (7.0%), where the percentages are of those energies' mean size.", "method": "Plane-wave PAW DFT in our DFT code. rev-vdW-DF2 made the structures and vibrations, from starts that learned potentials proposed, and r²SCAN+rVV10, optB88-vdW and RPBE are single points on those structures. optB88-vdW is close kin to rev-vdW-DF2, so their agreement shows little, and RPBE has no dispersion, so it binds large fragments too weakly. A star marks what is adsorbed. Each fragment is alone in its cell on a clean face, where a film that grows is crowded and rough. Energies are electronic, with no zero-point energy unless they say so. The slab is Ru80, with its lowest 40 atoms held, in a cell of 1.35 nm² by 22.5 Å, with a dipole correction. Its k-mesh is 2×2 shifted for structures and 3×3 for energies, which are extrapolated from a Gaussian smearing of 0.2 eV. Each energy had a search for lower electronic states. rev-vdW-DF2's also tested for a magnet, and the other methods have spin only where it found one. Wavenumbers are with the slab held still, so by the reduced mass the stretch of a bond to one of its atoms is too low, by up to about half where that atom is much the lighter. Reactants and products are each at their lowest found, and apart, from runs that aren't among those timed here. Atoms count as bonded within 1.22 times the sum of their covalent radii plus 0.1 Å, and hollows of different stacking aren't told apart.", "search": "The learned potential PET-MAD began 18 scans and 40 guesses with the bonds half made, and refined the lowest, which it also tried at 24 other places. Another learned potential climbed from 32 copies of the lowest tops. DFT tried 3 of the lowest paths, and a lower one may exist. Moves between sites and conformers are taken to be faster than the step. One calculator jumped between all these structures, which is the likely cause of any warning on its trajectory's energy.", "known_errors": ["Against 15 barriers of small molecules on Ru, Rh, Ir and NiAl, derived from measurements (three are those of functionals that match molecular beams, one of them RPBE), the mean absolute error was 0.41 eV (46% of the mean size) in rev-vdW-DF2, 0.50 (55%) in r²SCAN+rVV10, 0.35 (39%) in optB88-vdW and 0.16 (18%) in RPBE. On average rev-vdW-DF2 put the 7 from the gas 0.56 eV (77%) too low, the 5 splittings on the surface 0.29 eV (31%) too low and the 3 recombinations 0.28 eV (22%) too high. In rev-vdW-DF2, 29 differences between them of over 0.2 eV (0.87 on average) were 58% off, and 86% had the right sign. So rev-vdW-DF2 missed our pass mark (0.2 eV and 25%, with differences under 50% off and 85% right in sign). RPBE met it. Trends between faces are barely tested. No measured case had a halogen, a precursor or a large ligand, or was on Mo or a silicide.", "A random 162 steps were searched again on PET-MAD alone, about three times as hard and from another seed. In rev-vdW-DF2 its top was over 0.1 eV lower (about 14% of a typical barrier) in 24, and that much higher in 11. Only 10 of the lower ones were converged saddles that lead to the products, and those were at most 0.5 eV lower.", "As a test of the program alone, VASP made r²SCAN+rVV10 single points on the same structures for 1099 steps of smaller fragments without spin. Its barriers differed from our DFT code's by a mean 0.004 eV (0.6% of their mean size), and by at most 0.03."], "outcome": "The top is a saddle that was converged on DFT's forces, with a negative curvature along its mode. DFT relaxations from its two sides gave the structures before and after it. Those could stop at 0.05 eV/Å, so either may be a shelf and no true minimum.", "top_above_the_reactants_eV": {"rev-vdW-DF2": 1.05, "r²SCAN+rVV10": 1.07, "optB88-vdW": 1.07, "RPBE": 1.05, "range": "0.02 eV, 2% of their mean size (0.02 eV without RPBE)"}, "reaction_energy_eV": {"rev-vdW-DF2": 0.0, "r²SCAN+rVV10": -0.11, "optB88-vdW": 0.0, "RPBE": -0.07, "range": "0.11 eV, of values near zero (0.11 eV without RPBE)", "signs": "too near zero to tell"}, "rates": {"about": "By transition-state theory, at kT/h over the highest in free energy of the top and the two sides, with no tunnelling, diffusion or count of equivalent paths. Where two fragments meet, a constant is per site, and is to be multiplied by both coverages. The adsorbate's atoms vibrate harmonically on a rigid slab, with imaginary modes and those under 50 cm⁻¹ raised to that, which understates the entropy of what is loosely bound.", "°C": [200, 300, 400], "forward": {"rev-vdW-DF2_zero_point_change_to_the_top_eV": -0.1, "rev-vdW-DF2_prefactor_over_the_top_at_300_°C_per_s": "9.2e+12", "log10_rate_constant_per_s": {"rev-vdW-DF2": [2.8, 4.6, 5.9], "r²SCAN+rVV10": [2.6, 4.4, 5.8], "optB88-vdW": [2.6, 4.4, 5.8], "RPBE": [2.8, 4.6, 5.9], "range": [0.2, 0.2, 0.1], "range_without_RPBE": [0.2, 0.2, 0.1]}}, "backward": {"rev-vdW-DF2_zero_point_change_to_the_top_eV": 0.01, "rev-vdW-DF2_prefactor_over_the_top_at_300_°C_per_s": "2.0e+12", "log10_rate_constant_per_s": {"rev-vdW-DF2": [1.0, 2.9, 4.3], "r²SCAN+rVV10": [-0.3, 1.9, 3.4], "optB88-vdW": [0.8, 2.8, 4.2], "RPBE": [0.3, 2.3, 3.8], "range": [1.3, 1.0, 0.9], "range_without_RPBE": [1.3, 1.0, 0.9]}}}, "in_rev-vdW-DF2": {"apart": {"CCHCHCC*": "C to 3 Ru (×2); C to 2 Ru; C to 1 Ru (×2)", "CHC*": "C to 3 Ru; C to 2 Ru", "CHCC*": "C to 3 Ru; C to 2 Ru (×2)"}, "along_the_path": {"before": {"eV_against_the_top_on_the_structures_mesh": -1.05, "parting_C3–C5_Å": 1.45, "bonded": "C to 3 Ru (×2); C to 2 Ru; C to 1 Ru (×2)"}, "top": {"eV_against_the_top_on_the_structures_mesh": 0.0, "parting_C3–C5_Å": 2.06, "bonded": "C to 3 Ru (×2); C to 2 Ru (×2); C to 1 Ru"}, "after": {"eV_against_the_top_on_the_structures_mesh": -0.64, "parting_C3–C5_Å": 3.4, "bonded": "C to 3 Ru (×2); C to 2 Ru (×3)"}}, "at_the_top": {"bonds_to_the_slab_Å": {"C1–Ru(s)": [2.01, 2.01, 2.13], "C2–Ru(s)": [2.13, 2.27], "C3–Ru(s)": [1.97], "C5–Ru(s)": [2.18, 2.27], "C7–Ru(s)": [2.04, 2.05, 2.06]}, "own_bonds_Å": {"C1–C2": 1.41, "C2–C3": 1.4, "C3–H4": 1.09, "C5–H6": 1.1, "C5–C7": 1.43}, "bader_charge_e": -1.47, "bader_charges_e": {"C1": -0.45, "C2": -0.24, "C3": -0.2, "H4": 0.11, "C5": -0.28, "H6": 0.07, "C7": -0.47}, "work_function_eV": {"clean": 4.87, "with_it": 4.63}, "d_band_centre_of_the_bonded_atoms_when_clean_eV": -1.45, "largest_move_of_a_slab_atom_Å": 0.15, "wavenumbers_cm-1": "445i 245 305 345 372 390 411 450 465 495 548 561 651 735 934 984 1013 1122 1353 2963 3112", "structure_Å": "C1 0.00 0.00 -0.02; C2 1.11 0.22 0.82; C3 1.55 1.28 1.61; H4 1.62 1.44 2.69; C5 0.85 3.08 0.91; H6 0.69 3.47 1.93; C7 -0.23 2.91 -0.01; Ru(s) 0.21 1.54 -1.48; Ru(s) 0.50 -1.22 -1.53; Ru(s) -1.91 -0.07 -0.62; Ru(s) 2.49 1.81 -0.03; Ru(s) 2.71 -0.87 -0.07; Ru(s) 2.18 4.49 -0.09; Ru(s) -0.08 4.29 -1.51; Ru(s) -2.17 2.68 -0.61"}}, "run_times": ["a search for a fragment's poses with the learned potential PET-MAD (87 atoms): 247 s on 16 vCPUs (AMD EPYC).", "a search for a step's saddles with the learned potential PET-MAD (87 atoms): 905 s on 16 vCPUs (AMD EPYC).", "rev-vdW-DF2 search for a saddle and its ends in our DFT code, with the learned potential PET-MAD choosing the steps, 2 runs (87 atoms): 599 to 776 s each on 16 vCPUs (AMD EPYC).", "rev-vdW-DF2 relaxation of a slab in our DFT code (80 atoms): 45 s on 16 vCPUs (AMD EPYC).", "rev-vdW-DF2 single point on a slab in our DFT code, with a search for lower electronic states, 3 runs (80 to 87 atoms): 29 to 567 s each on 16 vCPUs (AMD EPYC).", "r²SCAN+rVV10 single point on a slab in our DFT code, with a search for lower electronic states, 2 runs (80 to 87 atoms): 156 to 211 s each on 16 vCPUs (AMD EPYC).", "optB88-vdW single point on a slab in our DFT code, with a search for lower electronic states, 2 runs (80 to 87 atoms): 54 to 58 s each on 16 vCPUs (AMD EPYC).", "RPBE single point on a slab in our DFT code, with a search for lower electronic states, 2 runs (80 to 87 atoms): 37 to 53 s each on 16 vCPUs (AMD EPYC).", "searches for saddles and their ends with a learned potential, and not DFT (87 atoms): 23 s on one shared H100.", "rev-vdW-DF2 force constants of an adsorbate by finite differences in our DFT code, 2 runs (87 atoms): 598 to 787 s each on 16 vCPUs (AMD EPYC)."]}